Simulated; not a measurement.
{"formula": "C14H16AlNS2", "space_group": "P-1", "property": "orbital make-up of the electronic states", "method": {"name": "r²SCAN+rVV10, with Löwdin's projections of the states", "program": "our DFT code", "known_error": "In our tests on 61 crystals, our DFT code and VASP agreed within 0.05 eV on a centre and 1 point on a share nine times in ten, but another choice of orbitals often changes a share by 10 to 60% of itself, and typically moves a centre by 0.1 eV, or by 0.3 for an early metal's d and 0.7 for a metal's p."}, "notes": ["Our DFT code projects the states on free atoms' orbitals, made orthogonal by Löwdin's method, and our own script averages over energy, so counts and shares are approximate.", "A shell's centre is the mean energy of the middle 80% of its filled states, over all its element's atoms, and its marks are the means around their 10% and 90% points. Its count includes its share of the bonds, so a formally empty shell has one too.", "Energies are from the valence-band top, and states are counted down to −12 eV. A shell may have gaps between its marks, so its centre is a mean and needn't be a level. Weight in a distant band can pull a mark far out, and the centre too.", "The shares of the highest filled and the lowest empty state are means over any states that are degenerate with them. Those within 0.3 eV can differ, since a flatter band nearby can outweigh that state.", "The rest of the states lies in shells that aren't named, such as most elements' outer s, or in no orbital, as between the atoms.", "The remaining notes are on the crystal's structure and ground state.", "In a crystal of molecules, the gap in r²SCAN+rVV10 was typically 35 to 45% narrower than by G₀W₀ in our tests."], "caution": "Some of these results are doubtful; see the notes after them.", "values": {"filled_shells": {"N 2p": {"electrons_per_atom": 3.6, "centre_eV": -5.13, "lower_mark_eV": -9.5, "upper_mark_eV": -1.5}, "H 1s": {"electrons_per_atom": 0.8, "centre_eV": -5.74, "lower_mark_eV": -11.2, "upper_mark_eV": -2.9}, "Al 3p": {"electrons_per_atom": 1.2, "centre_eV": -3.14, "lower_mark_eV": -11.0, "upper_mark_eV": -0.1}, "C 2p": {"electrons_per_atom": 3.0, "centre_eV": -4.17, "lower_mark_eV": -8.9, "upper_mark_eV": -0.6}, "S 3p": {"electrons_per_atom": 3.7, "centre_eV": -3.7, "lower_mark_eV": -7.7, "upper_mark_eV": -1.0}}, "shares_within_0.3_eV_of_the_valence_band_top_percent": {"C 2p": 74, "Al 3p": 12, "H 1s": 6, "S 3p": 2, "N 2p": 2, "the rest": 5}, "shares_within_0.3_eV_of_the_conduction_band_bottom_percent": {"C 2p": 65, "S 3p": 18, "N 2p": 12, "the rest": 4}, "shares_of_the_highest_filled_state_percent": {"C 2p": 77, "Al 3p": 9, "N 2p": 5, "H 1s": 4, "S 3p": 1, "the rest": 4}, "shares_of_the_lowest_empty_state_percent": {"C 2p": 65, "S 3p": 19, "N 2p": 11, "H 1s": 1, "the rest": 4}}, "structure": {"cell": {"a": 8.129, "b": 8.98, "c": 10.216, "alpha": 88.42, "beta": 83.54, "gamma": 70.83}, "sites": [["N", "2i", 0.0511, 0.2191, 0.3869], ["H", "2i", 0.0179, 0.3682, 0.8842], ["H", "2i", 0.043, 0.9614, 0.813], ["H", "2i", 0.183, 0.1614, 0.0254], ["H", "2i", 0.2202, 0.4899, 0.2507], ["H", "2i", 0.214, 0.8529, 0.2618], ["H", "2i", 0.2047, 0.9207, 0.0281], ["H", "2i", 0.1863, 0.3377, 0.0911], ["H", "2i", 0.2701, 0.1473, 0.7894], ["H", "2i", 0.2941, 0.0654, 0.5571], ["H", "2i", 0.3571, 0.8424, 0.3805], ["H", "2i", 0.3847, 0.1899, 0.0388], ["H", "2i", 0.3819, 0.6241, 0.0604], ["H", "2i", 0.4368, 0.8231, 0.2128], ["H", "2i", 0.4319, 0.3216, 0.3291], ["H", "2i", 0.4181, 0.8628, 0.7142], ["H", "2i", 0.4751, 0.1725, 0.4469], ["Al", "2i", 0.2817, 0.1186, 0.2684], ["C", "2i", 0.0261, 0.3354, 0.7818], ["C", "2i", 0.0544, 0.2469, 0.5196], ["C", "2i", 0.0922, 0.6304, 0.4239], ["C", "2i", 0.0995, 0.6933, 0.6541], ["C", "2i", 0.1071, 0.5844, 0.2931], ["C", "2i", 0.1219, 0.8487, 0.8482], ["C", "2i", 0.154, 0.7097, 0.78], ["C", "2i", 0.1694, 0.2099, 0.7279], ["C", "2i", 0.1845, 0.164, 0.5976], ["C", "2i", 0.2098, 0.8273, 0.9617], ["C", "2i", 0.2524, 0.2098, 0.0893], ["C", "2i", 0.3073, 0.6728, 0.9793], ["C", "2i", 0.3252, 0.8885, 0.2827], ["C", "2i", 0.4553, 0.1952, 0.3433], ["S", "2i", 0.2411, 0.5624, 0.538], ["S", "2i", 0.2927, 0.5529, 0.8576]], "relaxed_in": "r²SCAN+rVV10", "starting_structure": "a measured one from the Crystallography Open Database"}, "ground_state": {"method": "r²SCAN+rVV10", "program": "our DFT code", "energy_above_hull_meV_per_atom": 232, "magnetic_order": "none"}, "notes_on_the_results": {"notes": ["What a shell has below the lowest energy that is counted, as in the 2s bands of N, O and F, is left out, so its count can be short. That limit may run through a band here, so the marks and centres of H 1s and Al 3p may depend on it.", "The remaining notes are on the crystal's structure and ground state.", "Its volume ends 7% smaller than in the measured structure from which it began. The calculation leaves out thermal and zero-point expansion."]}, "run_times": {"this_property": ["Our DFT code, r²SCAN+rVV10 single point with density of states (68 atoms, 36 k-points, 336-point k-mesh for the density of states): 4.0 min on 16 vCPUs (Intel Xeon)."]}}